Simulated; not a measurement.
{"series": "Guests as interstitials at the coincidence interface of Pnma NiSi(010) with Ta-terminated WC-type TaN(0001)", "what_changes": "the guest", "about": "These values are gathered from the members' own records, and the series may have further members that aren't given here. A pair of members is compared in the methods that have both. The methods disagree on it if two put it in opposite orders, each by more than any stated margin, and it's otherwise too close to tell if one is within that margin. Signs are counted likewise. A percentage is null where the mean size is within the margin. Agreement between methods doesn't show that they're right.", "quantities": [{"quantity": "segregation energy, in eV: the guest's lowest form at the interface less its lowest in the bulk, so negative where it's bound", "methods_and_checks": ["r²SCAN relaxations, from a learned potential's search, with the other methods as single points on those structures, scaled to their own lattices. They're at 0 K, with one guest in a small periodic cell. A guest is kept to its named sort of site, in the bulk too, though it may prefer another. In our tests on 6 cases at interfaces, twice the area moved the lowest segregation energy by 0.04 eV on average (8% of the mean size, and at most 0.11 eV), and the change in the work of separation by 0.07 eV on average (8% of the mean size, and at most 0.18 eV). Harder searches on other potentials found a form over 0.05 eV lower, in the bulk or at the interface, in none of 20 random cases, and on the faces in 4 of 20. None of those tests had a compound wire or SiO2. An added guest in a conducting compound has many forms. Too few measurements could be compared to pass or fail our segregation energies at interfaces. Against the only one, a loosely measured enthalpy at Al's interface with Al₂O₃, r²SCAN bound the guest too weakly, by 57% of the measured size."], "members": [{"member": "H as an interstitial", "r²SCAN": -1.28, "PBEsol": -1.21, "RPBE": -1.19}, {"member": "B as an interstitial", "r²SCAN": -2.16, "PBEsol": -2.14, "RPBE": -2.02}, {"member": "C as an interstitial", "r²SCAN": -2.39, "PBEsol": -2.44, "RPBE": -2.28}, {"member": "N as an interstitial", "r²SCAN": -3.0, "PBEsol": -2.97, "RPBE": -2.93}, {"member": "O as an interstitial", "r²SCAN": -3.15, "PBEsol": -3.05, "RPBE": -2.9}, {"member": "F as an interstitial", "r²SCAN": -2.51, "PBEsol": -2.45, "RPBE": -2.21}], "agreement": {"margin": 0.05, "all methods": {"on_each_member's_sign": {"agree": 6, "disagree": 0}, "on_each_pair's_order": {"agree": 13, "disagree": 1, "too_close_to_tell": 1}}, "PBEsol against r²SCAN": {"on_each_member's_sign": {"agree": 6, "disagree": 0}, "on_each_pair's_order": {"agree": 14, "disagree": 0, "too_close_to_tell": 1}, "mean_difference": 0.0383, "mean_absolute_difference_as_percent_of_the_mean_size": 2.3, "mean_absolute_difference_in_changes_between_members_as_percent_of_their_mean_size": 7.8}, "RPBE against r²SCAN": {"on_each_member's_sign": {"agree": 6, "disagree": 0}, "on_each_pair's_order": {"agree": 13, "disagree": 1, "too_close_to_tell": 1}, "mean_difference": 0.16, "mean_absolute_difference_as_percent_of_the_mean_size": 6.6, "mean_absolute_difference_in_changes_between_members_as_percent_of_their_mean_size": 13.8}}}, {"quantity": "change in the ideal work of separation, in eV for each guest, when the interface is parted into two free faces, with the guest on the face of the wire", "methods_and_checks": ["r²SCAN relaxations, from a learned potential's search, with the other methods as single points on those structures, scaled to their own lattices. They're at 0 K, with one guest in a small periodic cell. A guest is kept to its named sort of site, in the bulk too, though it may prefer another. In our tests on 6 cases at interfaces, twice the area moved the lowest segregation energy by 0.04 eV on average (8% of the mean size, and at most 0.11 eV), and the change in the work of separation by 0.07 eV on average (8% of the mean size, and at most 0.18 eV). Harder searches on other potentials found a form over 0.05 eV lower, in the bulk or at the interface, in none of 20 random cases, and on the faces in 4 of 20. None of those tests had a compound wire or SiO2. An added guest in a conducting compound has many forms. This sort missed its lab check, of the sign of a guest's effect on adhesion. With the guest in the lowest form that counted on either face, r²SCAN (in some cases r²SCAN+rVV10) had the right sign in 12 of 13 cases where it lowers a measured adhesion, and in 6 of 11 where it raises one (3 of 11 before we found values on oxides' faces unsound, and stopped counting them). With the guest kept on the wire's face those were 9 of 13 and 9 of 11. Most of the measurements are loose, and a bare face can be far more reactive than a real one."], "members": [{"member": "H as an interstitial", "note": "In r²SCAN, on the faces, the cell without the guest is magnetic, which may be an artefact. The clean NiSi parts more easily within itself, so this isn't where the joint would break, and its own atoms may also gain by staying on the other face.", "r²SCAN": -0.21, "PBEsol": -0.14, "RPBE": -0.13}, {"member": "B as an interstitial", "note": "In r²SCAN, on the faces, the cell without the guest is magnetic, which may be an artefact. The clean NiSi parts more easily within itself, so this isn't where the joint would break, and its own atoms may also gain by staying on the other face.", "r²SCAN": -0.14, "PBEsol": 0.03, "RPBE": 0.0}, {"member": "C as an interstitial", "note": "In r²SCAN, on the faces, the cell without the guest is magnetic, which may be an artefact. The clean NiSi parts more easily within itself, so this isn't where the joint would break, and its own atoms may also gain by staying on the other face.", "r²SCAN": -0.08, "PBEsol": 0.1, "RPBE": 0.01}, {"member": "N as an interstitial", "note": "In r²SCAN, on the faces, the cell without the guest is magnetic, which may be an artefact. The clean NiSi parts more easily within itself, so this isn't where the joint would break, and its own atoms may also gain by staying on the other face.", "r²SCAN": 0.19, "PBEsol": 0.26, "RPBE": 0.26}, {"member": "O as an interstitial", "note": "In r²SCAN, on the faces, the cell without the guest is magnetic, which may be an artefact. The clean NiSi parts more easily within itself, so this isn't where the joint would break, and its own atoms may also gain by staying on the other face.", "r²SCAN": -0.84, "PBEsol": -0.78, "RPBE": -0.88}, {"member": "F as an interstitial", "note": "In r²SCAN, on the faces, the cell without the guest is magnetic, which may be an artefact. The clean NiSi parts more easily within itself, so this isn't where the joint would break, and its own atoms may also gain by staying on the other face.", "r²SCAN": -2.4, "PBEsol": -2.52, "RPBE": -2.58}], "agreement": {"margin": 0.05, "all methods": {"on_each_member's_sign": {"agree": 4, "disagree": 1, "too_close_to_tell": 1}, "on_each_pair's_order": {"agree": 14, "disagree": 0, "too_close_to_tell": 1}}, "PBEsol against r²SCAN": {"on_each_member's_sign": {"agree": 4, "disagree": 1, "too_close_to_tell": 1}, "on_each_pair's_order": {"agree": 15, "disagree": 0}, "mean_difference": 0.0717, "mean_absolute_difference_as_percent_of_the_mean_size": 17.4, "mean_absolute_difference_in_changes_between_members_as_percent_of_their_mean_size": 12.0}, "RPBE against r²SCAN": {"on_each_member's_sign": {"agree": 4, "disagree": 0, "too_close_to_tell": 2}, "on_each_pair's_order": {"agree": 14, "disagree": 0, "too_close_to_tell": 1}, "mean_difference": 0.0267, "mean_absolute_difference_as_percent_of_the_mean_size": 15.5, "mean_absolute_difference_in_changes_between_members_as_percent_of_their_mean_size": 13.1}}}, {"quantity": "change in the ideal work of separation, in eV for each guest, when the interface is parted into two free faces, with the guest on the face of the other material", "methods_and_checks": ["r²SCAN relaxations, from a learned potential's search, with the other methods as single points on those structures, scaled to their own lattices. They're at 0 K, with one guest in a small periodic cell. A guest is kept to its named sort of site, in the bulk too, though it may prefer another. In our tests on 6 cases at interfaces, twice the area moved the lowest segregation energy by 0.04 eV on average (8% of the mean size, and at most 0.11 eV), and the change in the work of separation by 0.07 eV on average (8% of the mean size, and at most 0.18 eV). Harder searches on other potentials found a form over 0.05 eV lower, in the bulk or at the interface, in none of 20 random cases, and on the faces in 4 of 20. None of those tests had a compound wire or SiO2. An added guest in a conducting compound has many forms. This sort missed its lab check, of the sign of a guest's effect on adhesion. With the guest in the lowest form that counted on either face, r²SCAN (in some cases r²SCAN+rVV10) had the right sign in 12 of 13 cases where it lowers a measured adhesion, and in 6 of 11 where it raises one (3 of 11 before we found values on oxides' faces unsound, and stopped counting them). With the guest kept on the wire's face those were 9 of 13 and 9 of 11. Most of the measurements are loose, and a bare face can be far more reactive than a real one."], "members": [{"member": "H as an interstitial", "note": "In r²SCAN, on the faces, the cell without the guest is magnetic, which may be an artefact. The clean NiSi parts more easily within itself, so this isn't where the joint would break, and its own atoms may also gain by staying on the other face.", "r²SCAN": -1.22, "PBEsol": -1.11, "RPBE": -1.14}, {"member": "B as an interstitial", "note": "In r²SCAN, on the faces, the cell without the guest is magnetic, which may be an artefact. The clean NiSi parts more easily within itself, so this isn't where the joint would break, and its own atoms may also gain by staying on the other face.", "r²SCAN": -0.09, "PBEsol": 0.42, "RPBE": -0.04}, {"member": "C as an interstitial", "note": "In r²SCAN, on the faces, the cell without the guest is magnetic, which may be an artefact. The clean NiSi parts more easily within itself, so this isn't where the joint would break, and its own atoms may also gain by staying on the other face.", "r²SCAN": -1.14, "PBEsol": -0.76, "RPBE": -1.07}, {"member": "N as an interstitial", "note": "In r²SCAN, on the faces, the cell without the guest is magnetic, which may be an artefact. The clean NiSi parts more easily within itself, so this isn't where the joint would break, and its own atoms may also gain by staying on the other face.", "r²SCAN": -1.71, "PBEsol": -1.62, "RPBE": -1.68}, {"member": "O as an interstitial", "note": "In r²SCAN, on the faces, the cell without the guest is magnetic, which may be an artefact. The clean NiSi parts more easily within itself, so this isn't where the joint would break, and its own atoms may also gain by staying on the other face.", "r²SCAN": -2.47, "PBEsol": -2.43, "RPBE": -2.46}, {"member": "F as an interstitial", "note": "In r²SCAN, on the faces, the cell without the guest is magnetic, which may be an artefact. The clean NiSi parts more easily within itself, so this isn't where the joint would break, and its own atoms may also gain by staying on the other face.", "r²SCAN": -3.21, "PBEsol": -3.25, "RPBE": -3.16}], "agreement": {"margin": 0.05, "all methods": {"on_each_member's_sign": {"agree": 5, "disagree": 1}, "on_each_pair's_order": {"agree": 15, "disagree": 0}}, "PBEsol against r²SCAN": {"on_each_member's_sign": {"agree": 5, "disagree": 1}, "on_each_pair's_order": {"agree": 15, "disagree": 0}, "mean_difference": 0.182, "mean_absolute_difference_as_percent_of_the_mean_size": 11.9, "mean_absolute_difference_in_changes_between_members_as_percent_of_their_mean_size": 18.9}, "RPBE against r²SCAN": {"on_each_member's_sign": {"agree": 5, "disagree": 0, "too_close_to_tell": 1}, "on_each_pair's_order": {"agree": 15, "disagree": 0}, "mean_difference": 0.0483, "mean_absolute_difference_as_percent_of_the_mean_size": 2.9, "mean_absolute_difference_in_changes_between_members_as_percent_of_their_mean_size": 2.3}}}]}